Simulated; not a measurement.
{"material": "amorphous SiO₂/largely crystalline HfO₂ with an oxide layer of 75% Ba and 25% Po", "family": "dipole layers between amorphous silica and largely crystalline hafnia", "design": {"dopant": "Ba", "codopant": "Po", "share": 25}, "added_cations_1e14_per_cm2": {"Ba": 5.44, "Po": 1.81}, "method": "Learned potentials made this structure. NEP89 quenched the two films, and PET-MAD relaxed them, and then, with every mass set to 25 u, melted the middle of the stack at 5000 K, held it at 3200 K for 4.5 ps, cooled it to 1400 K in 9 ps and then to 100 K, and relaxed it. r²SCAN at 500 eV (PAW, Γ point, dipole correction) then relaxed it for up to 12 steps, towards 0.12 eV/Å. Atoms tagged 0 stayed where the potentials put them, and those tagged 2 moved as one body. The undoped stacks' and crystalline oxides' values were calculated beforehand in the DFT code, with the same PAW files. A threshold shift is the vacuum step of a blank, which is the same stack with a layer of HfO₂, less this stack's.", "check_against_measurements": "This method missed its check: for six elements, differences between mean shifts were 0.32 V off, where 0.25 was allowed and predicting no change gives 0.44. That supports a large change's direction, and not its size. The other quantities are unchecked. No measured shift was compared for Ba. No measured shift was compared for Po.", "limits": "There is no silicon channel, gate metal or fixed charge, and the layer was put at the interface by hand. The potentials have no explicit long-range electrostatics. PET-MAD's energies favour large dipoles more than r²SCAN's do, so it probably exaggerates differences between layers. The slab's free faces can set its gap. The melt's height is fixed by an assumed volume for each oxide, which the added thickness mostly repeats.", "note": "This is one small glass. Its step scatters from glass to glass by 0.6 to 1.2 V, depending on the layer, so only the mean of many is a prediction. A state's shares are as the DFT code divides it among the atoms, and another division would give other shares.", "zero_of_the_shifts": "The blank only adds HfO₂ to HfO₂, which should shift nothing, yet its vacuum step lies 0.26 ± 0.05 V from that of the stack with no layer, for an unknown cause. So the zero of these shifts is unsure by about that much, and those from the blank were mostly more negative than the measured ones.", "threshold_shift_of_all_cells_V": {"mean": -1.208, "standard_error": 0.083, "cells": 128, "mean_from_the_stack_with_no_layer": -0.944}, "r2SCAN": {"vacuum_step_hafnia_less_silica_eV": -0.956, "slab_gap_eV": 2.944, "highest_filled_state_shares": {"O": 0.95, "Si": 0.03, "Hf": 0.01, "Ba": 0.01, "Po": 0.0}, "lowest_empty_state_shares": {"O": 0.47, "Si": 0.03, "Hf": 0.0, "Ba": 0.03, "Po": 0.47}, "threshold_shift_V": -0.971, "largest_force_left_eV_per_angstrom": 0.414, "dopants": {"Ba": {"effective_coordination_number": 6.17, "oxygen_bond_angstrom": 2.749, "share_of_its_oxygens_on_Si": 0.4, "share_of_its_oxygens_on_Hf": 0.53}, "Po": {"effective_coordination_number": 4.17, "oxygen_bond_angstrom": 2.123, "share_of_its_oxygens_on_Si": 0.43, "share_of_its_oxygens_on_Hf": 0.29}}, "Si_O_Si_bridges": 43, "oxygens_on_one_Si": 9, "O_O_bonds": 0}, "structure_from_the_learned_potentials": {"cell_angstrom": [10.5, 10.5, 30.0], "elements": "O O O O Si O O Si Si Si O O Si O O O O Si Si O O O O O Si Si O Si O O O O O Si Si Si O Si Si Si Si O O O O O O Si O O O O O O O O O O Si Si Si O O Si O O Si O O O Si O O O O O Hf O O Hf O O O O Hf O O O O O O O Hf O Hf O Hf O O Hf O O Hf Hf Hf Hf O Hf Hf O O Hf O O Hf O O O O O O Hf Hf O Hf O O O O O Hf Hf Hf O O Hf O Hf O O Hf O O O Ba Ba Po O O Ba O O O O Ba O O Ba Po O O Ba", "tags": "101101000001100010010001011001010111111110001101100101011110111010010001211112222122122111112211122211121112211212122121211121121212222212211222111111111111111111", "positions_angstrom": [[3.766, 7.472, 11.511], [8.428, 9.501, 7.55], [1.31, 2.48, 9.643], [10.283, 5.413, 13.463], [6.46, 1.243, 6.074], [5.961, 1.44, 12.032], [7.334, 5.438, 5.791], [0.918, 10.482, 6.588], [5.293, 10.36, 8.319], [8.407, 6.592, 6.249], [3.147, 2.494, 6.157], [5.068, 7.864, 14.112], [7.189, 0.329, 12.133], [2.041, 4.934, 6.127], [6.105, 4.55, 8.041], [6.341, 0.931, 7.666], [1.204, 1.71, 12.114], [0.314, 2.493, 8.401], [7.405, 8.448, 8.246], [2.257, 8.133, 9.6], [0.814, 1.424, 7.311], [8.409, 8.034, 5.419], [5.873, 8.886, 7.857], [4.882, 5.285, 10.265], [0.693, 5.272, 6.995], [2.409, 0.556, 12.212], [3.415, 1.058, 11.044], [3.574, 0.929, 6.202], [9.287, 2.164, 8.794], [5.146, 2.702, 9.805], [3.861, 0.274, 7.678], [3.186, 0.58, 13.604], [2.281, 0.068, 5.69], [0.992, 7.914, 8.623], [4.613, 6.24, 14.504], [0.063, 5.746, 11.92], [6.302, 9.468, 12.33], [9.027, 7.945, 10.643], [8.439, 2.148, 10.163], [6.389, 8.046, 13.084], [2.272, 8.023, 11.212], [7.872, 6.982, 7.742], [10.147, 10.115, 5.64], [5.003, 0.852, 5.404], [5.392, 0.076, 9.893], [10.143, 7.999, 9.474], [0.218, 3.897, 7.66], [4.937, 1.4, 10.744], [2.822, 3.746, 11.676], [9.927, 5.966, 6.224], [1.153, 6.205, 8.223], [6.228, 6.828, 11.979], [7.592, 0.254, 5.414], [3.262, 6.075, 15.338], [3.555, 4.084, 8.168], [8.142, 0.436, 13.457], [4.43, 5.451, 13.036], [1.968, 9.487, 11.883], [1.508, 3.104, 11.134], [6.264, 4.364, 6.409], [4.731, 6.182, 11.595], [8.061, 0.708, 10.746], [9.182, 6.397, 11.254], [4.898, 4.13, 9.081], [8.022, 3.391, 10.958], [6.743, 2.852, 5.959], [3.355, 4.049, 6.542], [0.32, 4.273, 11.213], [0.94, 9.397, 7.792], [4.732, 4.597, 5.854], [8.635, 9.6, 5.941], [7.629, 8.312, 9.853], [4.529, 9.538, 22.78], [4.39, 1.29, 16.161], [7.566, 9.619, 18.414], [2.086, 2.678, 19.457], [5.744, 0.598, 17.758], [7.298, 0.792, 24.54], [2.0, 9.536, 22.574], [0.758, 2.538, 24.163], [7.298, 7.794, 24.552], [9.832, 2.706, 19.237], [7.298, 4.287, 24.546], [4.855, 4.292, 24.589], [0.668, 2.556, 20.811], [4.854, 7.786, 24.591], [4.534, 2.54, 22.775], [5.919, 8.116, 20.574], [8.351, 0.824, 20.935], [7.28, 1.931, 18.234], [3.423, 4.292, 21.022], [9.924, 5.625, 18.179], [6.003, 2.539, 24.169], [9.776, 9.538, 22.783], [2.486, 5.999, 20.29], [4.526, 6.005, 19.324], [7.788, 2.577, 20.05], [4.856, 0.791, 24.591], [7.249, 6.047, 22.591], [6.002, 9.538, 24.172], [4.687, 9.455, 18.262], [8.84, 8.003, 20.888], [4.221, 2.52, 20.34], [0.753, 6.039, 24.165], [0.718, 4.101, 18.277], [0.69, 9.315, 20.348], [6.002, 3.676, 20.312], [3.415, 7.788, 23.06], [5.998, 6.039, 24.172], [5.845, 0.381, 20.108], [7.727, 7.865, 13.953], [8.662, 7.79, 23.074], [2.962, 9.302, 15.935], [7.248, 9.54, 22.587], [6.044, 5.949, 20.506], [4.532, 6.04, 22.772], [10.11, 4.292, 24.594], [2.198, 5.502, 18.345], [2.051, 7.792, 24.538], [3.506, 0.766, 21.016], [9.778, 6.042, 22.779], [9.49, 6.054, 20.081], [7.38, 9.521, 20.428], [8.626, 4.32, 20.97], [3.418, 4.29, 23.057], [0.488, 0.657, 20.991], [0.696, 4.718, 20.45], [2.005, 2.541, 22.574], [2.317, 9.494, 19.361], [2.051, 4.285, 24.531], [4.216, 9.439, 20.168], [3.42, 0.789, 23.058], [8.666, 4.291, 23.072], [10.111, 0.79, 24.592], [9.781, 2.542, 22.78], [0.756, 9.536, 24.164], [7.519, 6.163, 19.311], [8.668, 0.79, 23.069], [2.051, 0.786, 24.528], [0.757, 7.255, 20.133], [4.359, 10.193, 15.043], [2.002, 6.045, 22.578], [10.109, 7.787, 24.596], [7.253, 2.544, 22.585], [1.934, 3.947, 14.174], [7.736, 4.803, 13.115], [9.43, 9.36, 14.043], [1.41, 3.351, 16.625], [9.211, 8.999, 11.819], [4.339, 4.349, 17.256], [10.418, 9.683, 18.451], [10.299, 0.334, 15.385], [3.333, 7.73, 21.01], [8.954, 8.794, 16.134], [1.481, 7.588, 16.979], [6.185, 10.016, 16.015], [5.876, 5.579, 15.253], [2.133, 0.886, 17.405], [9.078, 0.077, 17.191], [1.24, 6.879, 11.747], [4.463, 2.074, 18.488], [6.732, 7.592, 16.972]]}, "structure_after_r2SCAN": {"cell_angstrom": [10.5, 10.5, 30.0], "elements": "O O O O Si O O Si Si Si O O Si O O O O Si Si O O O O O Si Si O Si O O O O O Si Si Si O Si Si Si Si O O O O O O Si O O O O O O O O O O Si Si Si O O Si O O Si O O O Si O O O O O Hf O O Hf O O O O Hf O O O O O O O Hf O Hf O Hf O O Hf O O Hf Hf Hf Hf O Hf Hf O O Hf O O Hf O O O O O O Hf Hf O Hf O O O O O Hf Hf Hf O O Hf O Hf O O Hf O O O Ba Ba Po O O Ba O O O O Ba O O Ba Po O O Ba", "tags": "101101000001100010010001011001010111111110001101100101011110111010010001211112222122122111112211122211121112211212122121211121121212222212211222111111111111111111", "positions_angstrom": [[3.815, 7.524, 11.444], [8.428, 9.501, 7.55], [1.304, 2.515, 9.632], [10.321, 5.527, 13.485], [6.46, 1.243, 6.074], [5.909, 1.425, 12.023], [7.334, 5.438, 5.791], [0.918, 10.482, 6.588], [5.293, 10.36, 8.319], [8.407, 6.592, 6.249], [3.147, 2.494, 6.157], [5.095, 7.84, 14.057], [7.16, 0.341, 12.099], [2.041, 4.934, 6.127], [6.105, 4.55, 8.041], [6.341, 0.931, 7.666], [1.193, 1.703, 12.061], [0.314, 2.493, 8.401], [7.405, 8.448, 8.246], [2.256, 8.144, 9.571], [0.814, 1.424, 7.311], [8.409, 8.034, 5.419], [5.873, 8.886, 7.857], [4.862, 5.294, 10.235], [0.693, 5.272, 6.995], [2.403, 0.566, 12.128], [3.383, 1.022, 10.919], [3.574, 0.929, 6.202], [9.287, 2.164, 8.794], [5.184, 2.699, 9.784], [3.861, 0.274, 7.678], [3.231, 0.637, 13.481], [2.281, 0.068, 5.69], [0.993, 7.91, 8.605], [4.626, 6.227, 14.443], [0.098, 5.796, 11.933], [6.308, 9.459, 12.332], [9.045, 7.95, 10.614], [8.446, 2.151, 10.165], [6.427, 8.013, 13.04], [2.303, 8.044, 11.179], [7.872, 6.982, 7.742], [10.147, 10.115, 5.64], [5.003, 0.852, 5.404], [5.405, 0.064, 9.889], [10.126, 7.979, 9.413], [0.218, 3.897, 7.66], [4.916, 1.398, 10.711], [2.919, 3.658, 11.606], [9.927, 5.966, 6.224], [1.153, 6.205, 8.223], [6.248, 6.801, 11.938], [7.592, 0.254, 5.414], [3.307, 6.049, 15.32], [3.555, 4.084, 8.168], [8.14, 0.488, 13.39], [4.372, 5.488, 12.975], [1.965, 9.491, 11.854], [1.548, 3.097, 11.126], [6.264, 4.364, 6.409], [4.743, 6.205, 11.549], [7.999, 0.71, 10.695], [9.226, 6.408, 11.232], [4.898, 4.13, 9.081], [8.085, 3.387, 10.99], [6.743, 2.852, 5.959], [3.355, 4.049, 6.542], [0.422, 4.305, 11.313], [0.94, 9.397, 7.792], [4.732, 4.597, 5.854], [8.635, 9.6, 5.941], [7.627, 8.305, 9.849], [4.27, 9.508, 22.576], [4.406, 1.243, 15.94], [7.601, 9.66, 18.28], [1.856, 2.603, 19.227], [5.693, 0.605, 17.501], [7.039, 0.762, 24.336], [1.741, 9.506, 22.37], [0.499, 2.509, 23.959], [7.038, 7.764, 24.348], [9.591, 2.671, 19.061], [7.038, 4.257, 24.342], [4.595, 4.262, 24.385], [0.429, 2.41, 20.577], [4.595, 7.756, 24.387], [4.274, 2.511, 22.571], [5.738, 8.086, 20.433], [8.176, 0.817, 20.745], [7.098, 2.003, 18.021], [3.128, 4.224, 20.82], [9.73, 5.569, 17.942], [5.744, 2.509, 23.965], [9.517, 9.508, 22.579], [2.244, 5.956, 20.107], [4.276, 6.068, 19.358], [7.53, 2.567, 19.869], [4.597, 0.761, 24.387], [6.99, 6.017, 22.387], [5.742, 9.508, 23.968], [4.867, 9.314, 18.002], [8.484, 7.833, 20.725], [3.919, 2.452, 20.11], [0.493, 6.009, 23.961], [0.53, 4.052, 18.059], [1.088, 9.208, 20.203], [5.716, 3.653, 20.047], [3.156, 7.759, 22.856], [5.738, 6.01, 23.968], [5.714, 0.357, 19.9], [7.76, 7.802, 13.886], [8.403, 7.76, 22.87], [3.021, 9.252, 15.667], [6.988, 9.51, 22.383], [5.939, 5.939, 20.358], [4.272, 6.011, 22.568], [9.851, 4.263, 24.39], [2.05, 5.409, 18.173], [1.792, 7.762, 24.334], [3.284, 0.663, 20.79], [9.519, 6.012, 22.575], [9.287, 6.018, 19.828], [7.286, 9.488, 20.267], [8.306, 4.339, 20.749], [3.158, 4.26, 22.853], [0.365, 0.505, 20.652], [0.444, 4.681, 20.235], [1.745, 2.511, 22.37], [2.425, 9.474, 18.848], [1.792, 4.256, 24.327], [4.212, 9.392, 19.849], [3.16, 0.759, 22.854], [8.406, 4.261, 22.868], [9.852, 0.76, 24.388], [9.521, 2.513, 22.576], [0.497, 9.506, 23.96], [7.267, 6.103, 18.995], [8.409, 0.76, 22.865], [1.792, 0.757, 24.324], [0.509, 7.272, 19.847], [4.428, 10.142, 14.808], [1.742, 6.015, 22.374], [9.85, 7.757, 24.392], [6.994, 2.515, 22.381], [1.979, 4.003, 14.096], [7.81, 4.821, 13.194], [9.427, 9.44, 14.008], [1.13, 3.315, 16.381], [9.259, 9.023, 11.757], [4.471, 4.435, 17.292], [10.509, 9.612, 18.243], [10.346, 0.352, 15.255], [2.857, 7.916, 20.772], [8.982, 8.821, 16.033], [1.463, 7.621, 16.809], [6.259, 10.049, 15.792], [5.904, 5.549, 15.146], [2.075, 0.907, 16.997], [9.144, 0.053, 17.164], [1.296, 6.894, 11.728], [4.269, 1.994, 18.276], [6.764, 7.646, 16.758]]}, "run_times": ["melt and quench of 2 cells with the learned potential PET-MAD, 64 runs (162 atoms): 1,970 to 12,846 s each on 4 vCPUs (AMD EPYC, Intel Xeon).", "r²SCAN relaxation, 128 runs (162 atoms): 371 to 2,532 s each on 16 vCPUs (AMD EPYC, Intel Xeon).", "HSE06 single point, 4 runs (162 atoms): 584 to 1,464 s each on 16 vCPUs (AMD EPYC, Intel Xeon)."]}